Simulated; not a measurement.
{"material": "amorphous SiO₂/largely crystalline HfO₂ with an oxide layer of 50% Al and 50% Lu", "family": "dipole layers between amorphous silica and largely crystalline hafnia", "design": {"dopant": "Al", "codopant": "Lu", "share": 50}, "added_cations_1e14_per_cm2": {"Al": 3.63, "Lu": 3.63}, "method": "Learned potentials made this structure. NEP89 quenched the two films, and PET-MAD relaxed them, and then, with every mass set to 25 u, melted the middle of the stack at 5000 K, held it at 3200 K for 4.5 ps, cooled it to 1400 K in 9 ps and then to 100 K, and relaxed it. r²SCAN at 500 eV (PAW, Γ point, dipole correction) then relaxed it for up to 12 steps, towards 0.12 eV/Å. Atoms tagged 0 stayed where the potentials put them, and those tagged 2 moved as one body. The undoped stacks' and crystalline oxides' values were calculated beforehand in the DFT code, with the same PAW files. A threshold shift is the vacuum step of a blank, which is the same stack with a layer of HfO₂, less this stack's.", "check_against_measurements": "This method missed its check: for six elements, differences between mean shifts were 0.32 V off, where 0.25 was allowed and predicting no change gives 0.44. That supports a large change's direction, and not its size. The other quantities are unchecked. Measured with Al alone, in other stacks: +40 mV for each 10¹⁴/cm² (Suarez-Segovia et al., IEEE Electron Device Letters), and +0.12 V for 0.56 nm of its oxide (Zheng et al., IEEE Transactions on Electron Devices, 2022). No measured shift was compared for Lu.", "limits": "There is no silicon channel, gate metal or fixed charge, and the layer was put at the interface by hand. The potentials have no explicit long-range electrostatics. PET-MAD's energies favour large dipoles more than r²SCAN's do, so it probably exaggerates differences between layers. The slab's free faces can set its gap. The melt's height is fixed by an assumed volume for each oxide, which the added thickness mostly repeats.", "note": "This is one small glass. Its step scatters from glass to glass by 0.6 to 1.2 V, depending on the layer, so only the mean of many is a prediction. A state's shares are as the DFT code divides it among the atoms, and another division would give other shares.", "zero_of_the_shifts": "The blank only adds HfO₂ to HfO₂, which should shift nothing, yet its vacuum step lies 0.26 ± 0.05 V from that of the stack with no layer, for an unknown cause. So the zero of these shifts is unsure by about that much, and those from the blank were mostly more negative than the measured ones. This layer's mean shift is negative from the blank and positive from the stack with no layer, so the calculation doesn't show which way it moves a threshold.", "threshold_shift_of_all_cells_V": {"mean": -0.135, "standard_error": 0.084, "cells": 128, "mean_from_the_stack_with_no_layer": 0.13}, "r2SCAN": {"vacuum_step_hafnia_less_silica_eV": -0.615, "slab_gap_eV": 4.045, "highest_filled_state_shares": {"O": 0.9, "Si": 0.05, "Hf": 0.0, "Lu": 0.05, "Al": 0.0}, "lowest_empty_state_shares": {"O": 0.59, "Si": 0.36, "Hf": 0.02, "Lu": 0.02, "Al": 0.01}, "threshold_shift_V": -1.239, "largest_force_left_eV_per_angstrom": 0.076, "dopants": {"Al": {"effective_coordination_number": 4.26, "oxygen_bond_angstrom": 1.806, "share_of_its_oxygens_on_Si": 0.28, "share_of_its_oxygens_on_Hf": 0.78}, "Lu": {"effective_coordination_number": 5.44, "oxygen_bond_angstrom": 2.215, "share_of_its_oxygens_on_Si": 0.41, "share_of_its_oxygens_on_Hf": 0.77}}, "Si_O_Si_bridges": 41, "oxygens_on_one_Si": 13, "O_O_bonds": 0}, "structure_from_the_learned_potentials": {"cell_angstrom": [10.5, 10.5, 29.0], "elements": "O O O O O O O O O O Si O O Si O Si O Si Si Si O O Si O Si Si O O O O O O O O O Si Si Si Si O O O O Si Si Si Si O O O O O O Si O Si Si Si O Si Si O O O Si O O O O O O O Hf O O Hf O O O Hf Hf O Hf O Hf Hf Hf Hf O Hf O O Hf O O O Hf Hf Hf O O O O O O O O O O O O Hf Hf O Hf Hf O O O Hf O O Hf O O O O O Hf O O O O O O Hf O O Hf O O O O Hf Lu O Lu O O O Al O O O Al Lu Lu O Al O O O O Al", "tags": "00000010100110011001011100111000000101111111001101010010101110101011111111121122221111221121212211222221111222121122121111112121212212212211222211111111111111111111", "positions_angstrom": [[5.554, 1.892, 6.433], [6.562, 4.452, 5.925], [10.26, 9.547, 7.87], [0.335, 1.472, 8.989], [4.855, 10.169, 7.797], [3.696, 0.195, 5.457], [6.538, 3.794, 12.345], [0.95, 10.071, 5.544], [9.863, 4.924, 14.969], [6.982, 8.707, 7.898], [5.445, 3.518, 6.727], [5.244, 9.386, 15.64], [4.641, 1.168, 11.574], [2.313, 3.588, 6.361], [0.058, 5.784, 8.136], [4.28, 6.287, 9.716], [8.326, 6.617, 13.572], [0.138, 5.9, 6.521], [1.889, 1.726, 8.593], [4.097, 9.737, 14.471], [4.656, 7.613, 8.702], [2.849, 5.8, 8.919], [9.508, 5.448, 13.413], [8.028, 4.451, 10.21], [2.177, 0.62, 5.917], [10.296, 10.442, 9.199], [6.31, 1.999, 14.308], [1.118, 0.993, 15.703], [8.054, 2.164, 10.982], [8.821, 9.131, 5.84], [3.919, 3.954, 6.269], [5.776, 3.847, 8.317], [0.394, 7.495, 6.172], [2.238, 0.575, 7.525], [6.264, 9.827, 5.657], [5.522, 10.294, 11.686], [7.304, 8.705, 6.285], [3.16, 1.814, 11.417], [1.288, 6.256, 9.171], [7.002, 9.914, 17.508], [8.784, 10.481, 9.824], [5.755, 5.636, 9.857], [0.636, 9.492, 13.353], [3.605, 4.807, 12.498], [7.601, 5.665, 6.367], [6.919, 4.729, 9.121], [8.41, 0.645, 11.266], [4.915, 9.578, 13.014], [7.612, 5.646, 7.989], [3.837, 5.954, 11.32], [9.173, 5.46, 5.92], [9.728, 0.702, 12.213], [2.057, 3.175, 7.908], [10.387, 9.056, 6.328], [0.71, 9.933, 10.491], [5.102, 0.3, 6.313], [6.121, 3.536, 13.923], [5.566, 8.991, 8.663], [0.996, 7.217, 10.304], [0.692, 10.474, 12.047], [7.936, 3.621, 11.603], [7.103, 7.134, 5.83], [4.984, 9.757, 19.227], [1.957, 2.213, 5.494], [8.537, 7.637, 14.804], [1.336, 4.87, 6.011], [5.552, 9.493, 10.24], [4.617, 4.259, 13.724], [3.128, 3.401, 11.809], [8.247, 9.223, 14.724], [2.868, 1.686, 9.837], [7.119, 10.492, 11.986], [4.966, 3.217, 18.054], [4.356, 3.179, 16.099], [9.933, 2.186, 17.924], [1.387, 7.266, 22.011], [6.484, 7.427, 18.146], [3.063, 1.85, 17.797], [8.386, 5.9, 23.487], [10.137, 4.601, 23.116], [4.889, 2.017, 22.014], [4.889, 5.897, 23.483], [10.146, 5.687, 19.395], [8.414, 1.72, 19.93], [1.484, 3.269, 18.248], [10.173, 0.453, 19.327], [6.635, 9.85, 23.113], [6.639, 4.604, 23.114], [6.945, 4.49, 14.923], [8.333, 8.328, 18.105], [6.635, 8.377, 21.721], [3.128, 4.53, 17.85], [1.386, 2.015, 22.015], [10.047, 7.025, 17.778], [1.385, 8.706, 23.536], [8.385, 0.648, 23.49], [4.824, 8.569, 17.512], [10.265, 10.118, 15.297], [10.135, 9.851, 23.114], [3.138, 3.126, 21.73], [10.137, 3.127, 21.728], [8.384, 8.706, 23.533], [4.89, 3.457, 23.54], [3.696, 0.764, 14.8], [1.328, 9.821, 19.489], [6.843, 2.128, 17.973], [4.911, 4.486, 19.642], [4.883, 0.648, 23.486], [10.137, 8.377, 21.724], [3.137, 8.378, 21.724], [10.058, 9.652, 17.358], [8.386, 7.265, 22.009], [3.221, 5.836, 19.453], [1.363, 7.026, 19.798], [4.886, 7.265, 22.009], [3.138, 4.601, 23.116], [1.365, 1.81, 19.779], [1.387, 5.896, 23.484], [1.734, 6.324, 15.933], [6.534, 5.806, 19.418], [3.091, 9.732, 17.587], [8.427, 4.482, 19.329], [3.345, 5.0, 15.603], [1.357, 4.528, 19.742], [8.388, 3.458, 23.54], [8.423, 7.018, 19.803], [10.134, 5.848, 21.528], [7.802, 6.975, 16.1], [8.387, 2.014, 22.016], [4.889, 6.951, 20.004], [1.386, 3.455, 23.543], [3.129, 0.599, 21.529], [1.969, 1.002, 12.191], [3.137, 5.85, 21.529], [10.132, 0.599, 21.53], [3.157, 0.388, 19.275], [4.886, 8.705, 23.537], [6.634, 0.599, 21.529], [6.664, 0.459, 19.313], [3.365, 7.248, 18.008], [1.384, 0.646, 23.488], [6.638, 5.849, 21.526], [6.639, 3.128, 21.726], [3.135, 9.852, 23.114], [1.489, 8.306, 17.991], [8.996, 1.132, 15.326], [10.218, 2.84, 15.743], [0.221, 6.144, 12.727], [8.49, 9.738, 19.549], [10.162, 7.675, 15.217], [6.499, 5.683, 16.102], [4.894, 1.742, 19.719], [2.67, 5.509, 13.626], [4.847, 6.254, 15.917], [0.04, 6.005, 16.286], [1.497, 7.357, 13.842], [6.94, 0.368, 15.431], [6.387, 4.751, 17.621], [8.367, 2.891, 18.614], [2.949, 8.657, 14.582], [9.082, 4.075, 12.638], [0.028, 4.599, 17.482], [1.809, 3.34, 15.927], [2.86, 1.825, 15.902]]}, "structure_after_r2SCAN": {"cell_angstrom": [10.5, 10.5, 29.0], "elements": "O O O O O O O O O O Si O O Si O Si O Si Si Si O O Si O Si Si O O O O O O O O O Si Si Si Si O O O O Si Si Si Si O O O O O O Si O Si Si Si O Si Si O O O Si O O O O O O O Hf O O Hf O O O Hf Hf O Hf O Hf Hf Hf Hf O Hf O O Hf O O O Hf Hf Hf O O O O O O O O O O O O Hf Hf O Hf Hf O O O Hf O O Hf O O O O O Hf O O O O O O Hf O O Hf O O O O Hf Lu O Lu O O O Al O O O Al Lu Lu O Al O O O O Al", "tags": "00000010100110011001011100111000000101111111001101010010101110101011111111121122221111221121212211222221111222121122121111112121212212212211222211111111111111111111", "positions_angstrom": [[5.554, 1.892, 6.433], [6.562, 4.452, 5.925], [10.26, 9.547, 7.87], [0.335, 1.472, 8.989], [4.855, 10.169, 7.797], [3.696, 0.195, 5.457], [6.586, 3.713, 12.127], [0.95, 10.071, 5.544], [9.966, 4.856, 14.686], [6.982, 8.707, 7.898], [5.445, 3.518, 6.727], [5.36, 9.265, 15.38], [4.707, 1.152, 11.531], [2.313, 3.588, 6.361], [0.058, 5.784, 8.136], [4.298, 6.281, 9.659], [8.452, 6.515, 13.212], [0.138, 5.9, 6.521], [1.889, 1.726, 8.593], [4.152, 9.607, 14.293], [4.656, 7.613, 8.702], [2.88, 5.774, 8.847], [9.622, 5.33, 13.126], [8.1, 4.372, 10.096], [2.177, 0.62, 5.917], [10.296, 10.442, 9.199], [6.39, 1.934, 14.069], [1.22, 0.919, 15.339], [8.102, 2.046, 10.835], [8.821, 9.131, 5.84], [3.919, 3.954, 6.269], [5.776, 3.847, 8.317], [0.394, 7.495, 6.172], [2.238, 0.575, 7.525], [6.264, 9.827, 5.657], [5.568, 10.271, 11.628], [7.304, 8.705, 6.285], [3.229, 1.788, 11.338], [1.333, 6.274, 9.115], [7.186, 9.828, 17.166], [8.807, 10.348, 9.84], [5.784, 5.652, 9.855], [0.772, 9.392, 13.137], [3.662, 4.768, 12.344], [7.601, 5.665, 6.367], [6.919, 4.729, 9.121], [8.449, 0.559, 11.253], [4.898, 9.422, 12.816], [7.612, 5.646, 7.989], [3.833, 5.978, 11.237], [9.173, 5.46, 5.92], [9.793, 0.648, 12.167], [2.057, 3.175, 7.908], [10.387, 9.056, 6.328], [0.8, 9.935, 10.399], [5.102, 0.3, 6.313], [6.19, 3.47, 13.711], [5.566, 8.991, 8.663], [1.128, 7.323, 10.187], [0.781, 10.467, 11.933], [8.004, 3.502, 11.449], [7.103, 7.134, 5.83], [5.139, 9.654, 18.881], [1.957, 2.213, 5.494], [8.647, 7.543, 14.445], [1.336, 4.87, 6.011], [5.634, 9.501, 10.197], [4.707, 4.234, 13.52], [3.19, 3.384, 11.637], [8.367, 9.126, 14.352], [2.933, 1.614, 9.772], [7.155, 10.456, 12.013], [5.108, 3.105, 17.731], [4.469, 3.094, 15.786], [10.076, 2.087, 17.572], [1.534, 7.156, 21.64], [6.648, 7.312, 17.794], [3.178, 1.739, 17.459], [8.534, 5.791, 23.116], [10.284, 4.491, 22.744], [5.037, 1.907, 21.643], [5.037, 5.788, 23.112], [10.275, 5.578, 19.045], [8.555, 1.618, 19.561], [1.595, 3.16, 17.919], [10.319, 0.337, 18.978], [6.782, 9.74, 22.742], [6.787, 4.495, 22.743], [7.062, 4.434, 14.643], [8.472, 8.234, 17.78], [6.783, 8.268, 21.35], [3.25, 4.413, 17.535], [1.534, 1.906, 21.644], [10.142, 6.932, 17.439], [1.533, 8.596, 23.165], [8.532, 0.538, 23.119], [4.946, 8.407, 17.22], [10.362, 10.039, 15.021], [10.282, 9.742, 22.743], [3.285, 3.017, 21.358], [10.285, 3.018, 21.356], [8.531, 8.597, 23.162], [5.038, 3.348, 23.169], [3.803, 0.654, 14.544], [1.467, 9.711, 19.123], [6.981, 2.032, 17.614], [5.048, 4.38, 19.305], [5.031, 0.538, 23.114], [10.284, 8.267, 21.353], [3.284, 8.269, 21.352], [10.201, 9.555, 17.031], [8.534, 7.156, 21.637], [3.351, 5.721, 19.109], [1.496, 6.919, 19.427], [5.033, 7.156, 21.638], [3.286, 4.491, 22.745], [1.494, 1.698, 19.426], [1.535, 5.787, 23.113], [1.821, 6.272, 15.702], [6.681, 5.697, 19.066], [3.241, 9.608, 17.255], [8.556, 4.371, 18.979], [3.448, 4.945, 15.393], [1.481, 4.414, 19.41], [8.535, 3.348, 23.169], [8.563, 6.911, 19.458], [10.282, 5.739, 21.157], [7.915, 6.902, 15.744], [8.534, 1.905, 21.644], [5.03, 6.862, 19.621], [1.534, 3.345, 23.172], [3.277, 0.49, 21.158], [2.005, 1.04, 12.123], [3.284, 5.74, 21.158], [10.28, 0.489, 21.159], [3.294, 0.268, 18.92], [5.034, 8.596, 23.166], [6.782, 0.49, 21.158], [6.812, 0.355, 18.953], [3.485, 7.111, 17.664], [1.531, 0.537, 23.117], [6.786, 5.74, 21.155], [6.787, 3.018, 21.355], [3.283, 9.743, 22.743], [1.628, 8.172, 17.606], [9.085, 1.038, 15.056], [10.332, 2.748, 15.388], [0.349, 5.963, 12.402], [8.634, 9.631, 19.225], [10.261, 7.567, 14.882], [6.615, 5.632, 15.809], [5.036, 1.637, 19.354], [2.705, 5.411, 13.466], [4.969, 6.204, 15.648], [0.134, 5.918, 15.986], [1.575, 7.269, 13.546], [7.058, 0.254, 15.114], [6.518, 4.647, 17.288], [8.506, 2.786, 18.255], [3.0, 8.536, 14.45], [9.178, 3.9, 12.468], [0.138, 4.506, 17.166], [1.92, 3.258, 15.621], [2.973, 1.754, 15.593]]}, "run_times": ["melt and quench of 2 cells with the learned potential PET-MAD, 64 runs (164 atoms): 1,995 to 9,779 s each on 4 vCPUs (AMD EPYC, Intel Xeon).", "r²SCAN relaxation, 128 runs (164 atoms): 112 to 1,323 s each on 16 vCPUs (AMD EPYC, Intel Xeon).", "HSE06 single point, 4 runs (164 atoms): 465 to 847 s each on 16 vCPUs (AMD EPYC, Intel Xeon)."]}